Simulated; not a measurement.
{"formula": "PaPuGa6", "space_group": "P-6m2", "property": "electric field gradients and quadrupole couplings", "method": {"name": "r²SCAN", "program": "dft", "known_error": "In our tests on 74 crystals, none a known magnet or with a U, 83 quadrupole couplings lay typically 10% from the measured ones, but small ones can be far off, and in four salts with nearly degenerate d orbitals Fe's Mössbauer splittings were mostly 1.6 to 3 times too large."}, "notes": ["The gradients are for atoms at rest. Vzz is the tensor's principal value of largest size. A coupling is the size of eQVzz/h, for the isotope's tabulated quadrupole moment Q (Stone, IAEA, INDC(NDS)-0833, 2021). A site's number counts its element's sites in the structure's order.", "Spin–orbit coupling is left out, which can move the gradients at and beside Pa and Pu. In our tests it moved some heavy elements' by next to nothing, and Bi's in Bi₂Se₃ by over half.", "The gradients are those of the magnetic state, whose order, uneven filling of the orbitals or slight distortion can give a site a gradient or an asymmetry that the structure's symmetry forbids. Where it makes a site's atoms differ, the largest is given. An NQR line leaves out the hyperfine field of that order, which would split it.", "The remaining notes are on the crystal's structure and ground state.", "Few compounds of Pa have been made, so a missing competing phase is likelier than usual.", "A partly filled 5f shell has several states in r²SCAN, and a calculation can end in one that is up to 0.1 eV per atom above the lowest, with another gap and another ranking of the magnetic orders. In our tests, r²SCAN's volumes for metals with moments on uranium, plutonium or americium ran from 6% too small to 15% too large.", "DFT can miss strong correlation in the 5f bands of protactinium and plutonium, so the real states at the Fermi level may be quite different.", "r²SCAN can give a metal moments that are too large, or that the real one lacks, and can choose the wrong order."], "caution": "The crystal's structure or ground state is in some doubt; see the notes after the results.", "structure": {"cell": {"a": 6.31, "c": 4.479}, "sites": [["Pa", "1a", 0, 0, 0], ["Pu", "1d", "1/3", "2/3", 0.5], ["Ga", "3j", 0.518, 0.482, 0], ["Ga", "3k", 0.811, 0.189, 0.5]], "relaxed_in": "r²SCAN", "starting_structure": "a calculated one from the Open Quantum Materials Database"}, "values": {"sites": {"Pa": {"Vzz_1e21_V_per_m2": null}, "Pu": {"Vzz_1e21_V_per_m2": null}, "Ga1": {"Vzz_1e21_V_per_m2": -4.12, "asymmetry": 0.3, "Vzz_axis": "at right angles to c", "isotope": "69Ga", "quadrupole_coupling_size_MHz": 17.0, "highest_NQR_line_MHz": 8.65}, "Ga2": {"Vzz_1e21_V_per_m2": 1.81, "asymmetry": 0.25, "Vzz_axis": "along c", "isotope": "69Ga", "quadrupole_coupling_size_MHz": 7.5, "highest_NQR_line_MHz": 3.79}}}, "ground_state": {"method": "r²SCAN", "program": "dft", "energy_above_hull_meV_per_atom": 0, "magnetic_order": "ferrimagnetic"}, "notes_on_the_results": {"notes": ["In 10²¹ V/m², Vzz comes out as +11.8 (asymmetry 0.00) at Pa and +9.18 (asymmetry 0.00) at Pu. That isn't given as a value, since the f shell may be partly filled, and this calculation can't be relied on for which of its orbitals are filled.", "By Löwdin's projections, Ga1's p orbital along the axis of Vzz holds 0.69 electrons, and the two across it 0.63 each on average; Ga2's p orbital along the axis of Vzz holds 0.64 electrons, and the two across it 0.67 each on average. These counts move charge from anions to cations, so they compare only between sites with like neighbours, and to about 0.03 electron. In our tests an imbalance of under 0.2 electron followed the gradient poorly.", "The remaining notes are on the crystal's structure and ground state.", "The ground state's moments on protactinium and plutonium are the spins alone, without the orbital moments that spin–orbit coupling brings. The real moments on protactinium and plutonium, and their order, may be quite different, and in many such metals they vanish.", "Spin–orbit coupling takes the ground state's density of states at the Fermi level from 0.56 to 0.83 per eV per atom. So large a change may come from a sharp peak, and is then unreliable."]}, "run_times": {"this_property": ["r²SCAN single point with electric field gradients, 2 runs (8 atoms, spin-polarised): 73 s (1,400 k-points) and 2.6 min (3,042 k-points) on 16 vCPUs (Intel Xeon).", "r²SCAN single point (8 atoms, 704 k-points, spin-polarised): 73 s on 4 vCPUs (AMD EPYC).", "Together these used 66 vCPU-minutes."]}}